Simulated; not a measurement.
{"formula": "YbNiSn", "space_group": "Pnma", "property": "plasma frequency and Fermi velocity", "method": {"name": "r²SCAN", "program": "The DFT code and BoltzTraP2 26.3.1", "known_error": "In our tests on 28 metals, its plasma frequencies missed the measured ones by 13% in the median and were mostly too high, most of all in the magnets Fe and FeSn, at 1.7 and 2.6 times the measured."}, "notes": ["BoltzTraP2 interpolated the bands from 160 irreducible k-points. The sums over the Fermi surface are at 300 K, without spin–orbit coupling. The plasma frequency is Drude's, unscreened. All electrons are taken to have one mean free path λ, which isn't calculated. Correlations that make electrons heavier are left out.", "The remaining notes are on the crystal's structure and ground state.", "r²SCAN binds trivalent Yb too weakly, by about 0.6 eV for each Yb atom beyond its usual error, and divalent YbCl₂ by 0.4, in our tests against measurement. It also puts Yb's filled 4f levels too high, which narrows the gap of a compound of divalent Yb or closes it."], "caution": "The crystal's structure or ground state is in some doubt; see the notes after the results.", "structure": {"cell": {"a": 7.136, "b": 4.458, "c": 7.556}, "sites": [["Yb", "4c", -0.0164, 0.25, 0.1936], ["Ni", "4c", 0.1984, 0.25, 0.591], ["Sn", "4c", 0.3187, 0.25, 0.9158]], "relaxed_in": "r²SCAN", "starting_structure": "a measured one from the Crystallography Open Database"}, "values": {"plasma_frequency_eV": 2.85, "rms_fermi_velocity_1e5_m_per_s": 2.54, "resistivity_times_mean_free_path_1e-16_ohm_m2": 17.0, "lowest_plasma_frequency_eV": 2.2, "highest_plasma_frequency_eV": 3.37, "resistivity_times_mean_free_path_along_best_axis_1e-16_ohm_m2": 11.9, "resistivity_times_mean_free_path_along_worst_axis_1e-16_ohm_m2": 27.1}, "ground_state": {"method": "r²SCAN", "program": "dft", "energy_above_hull_meV_per_atom": 0, "magnetic_order": "none"}, "notes_on_the_results": {"notes": ["The plasma frequency is 3.37 eV along b, 2.85 along a and 2.20 along c, with a root mean square of 2.85. On their own k-mesh, these sums have 0.96 states per eV and atom at the Fermi level.", "The resistivity times λ is 11.9 × 10⁻¹⁶ Ω m² along b, 17.8 along a and 27.1 along c, with a harmonic mean of 17.0.", "The remaining notes are on the crystal's structure and ground state.", "Learned potentials relaxed some other structures of this formula and put them higher, and DFT didn't calculate them, so one may still be lower.", "Spin–orbit coupling takes the ground state's density of states at the Fermi level from 1.00 to 2.05 per eV per atom. So large a change may come from a sharp peak, and is then unreliable."]}, "run_times": {"this_property": ["r²SCAN single point with band energies, 3 runs (12 atoms, 180 k-points): from 13 s (bands at 69 k-points) to 24 s (bands at 320 k-points) on 16 vCPUs (AMD EPYC), summing to 59 s.", "BoltzTraP2, band interpolation and Boltzmann transport, 2 runs (12 atoms, 34 bands): 9 s (69 irreducible k-points) and 10 s (160 irreducible k-points) on 4 vCPUs (AMD EPYC).", "Together these used 17 vCPU-minutes."]}}